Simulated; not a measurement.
{"formula": "Nb6FePt", "space_group": "Pm-3", "property": "magnetic ordering temperature, exchange couplings and magnons", "method": {"name": "r²SCAN linear response, with a classical Monte Carlo", "program": "The DFT code and UppASD 6.0.2"}, "notes": ["The spins are turned slightly, with all the electrons free to relax, and the energy is mapped on E = −Σ J e·e over pairs of unit vectors, so a positive J favours parallel spins.", "The Curie–Weiss temperature is much rougher than an ordering temperature, and can have the wrong sign where couplings compete.", "A coupling's neighbours are the number of such pairs that an atom of its first site has, on average.", "The values leave out spin–orbit coupling.", "The remaining notes are on the crystal's structure and ground state.", "r²SCAN puts the magnetic metals Cr, Fe and Co too low in energy beside many of their compounds, so one that has been made can seem unstable, most of all where that element is among its competing phases.", "r²SCAN can give a metal moments that are too large, or that the real one lacks, and can choose the wrong order."], "caution": "Some of these results are doubtful; see the notes after them.", "values": {"neel_temperature_K": 379, "mean_field_temperature_K": 476, "curie_weiss_temperature_K": -347, "model_keeps_the_order": true, "magnon_bandwidth_meV": 110, "fastest_magnon_speed_km_per_s": 49, "mean_spins_by_hirshfeld_partitioning_μB": {"Fe": 2.51}, "chief_couplings": [{"pair": "Fe–Fe", "distance_Å": 5.14, "neighbours": 6, "spins": "opposed", "J_meV": -15.9}, {"pair": "Fe–Fe", "distance_Å": 7.27, "neighbours": 12, "spins": "parallel", "J_meV": 2.4}, {"pair": "Fe–Fe", "distance_Å": 8.91, "neighbours": 8, "spins": "opposed", "J_meV": 1.4}, {"pair": "Fe–Fe", "distance_Å": 10.29, "neighbours": 6, "spins": "parallel", "J_meV": -1.4}, {"pair": "Fe–Fe", "distance_Å": 11.5, "neighbours": 24, "spins": "opposed", "J_meV": -0.9}, {"pair": "Fe–Fe", "distance_Å": 12.6, "neighbours": 24, "spins": "parallel", "J_meV": -0.32}]}, "structure": {"cell": {"a": 5.143}, "sites": [["Nb", "6f", 0.2471, 0, 0.5], ["Fe", "1a", 0, 0, 0], ["Pt", "1b", 0.5, 0.5, 0.5]], "relaxed_in": "r²SCAN", "starting_structure": "a calculated one, made by putting other elements into a structure from the Materials Project or the Crystallography Open Database and relaxing it with the learned potential PET-OMat"}, "ground_state": {"method": "r²SCAN", "program": "dft", "energy_above_hull_meV_per_atom": 21, "magnetic_order": "antiferromagnetic"}, "notes_on_the_results": {"notes": ["In this calculation it is a metal. The spins of Fe are given the atoms' own moments, by Hirshfeld's partitioning, since the DFT code's figure for the moment that turns with each is much smaller, or of the other sign. The magnons depend on that choice, and are rough.", "All of one atom's couplings add up to: Fe +123 meV. In such a sum each counts as positive where it favours this order. The model fades them out between 12 and 24 Å, and each sum is of the faded ones, though the chief couplings are given whole. In the model, parallel spins lie 106 meV per spin above this order, with the structure held.", "In the model this order is stable against every small turn, so no spiral, canting or other order lies lower.", "The magnons are from linear spin-wave theory without anisotropy. The higher magnons would be broadened by the electrons' spin flips.", "The response is on a k-mesh of 343 points, with a smearing of 0.1 eV.", "A metal's distant couplings converge slowly. In our test on 142 metals of up to 16 atoms, by the force theorem, a k-mesh 1.5 times as fine, with the couplings faded out by 36 Å, changed the mean-field temperature by a median 1%. It changed those stiffnesses and magnon speeds that we would give as values by a median 3%, and one in ten by over 14%, and it reversed the order's stability against small turns in 9 of the metals."]}, "run_times": {"this_property": ["r²SCAN single point (16 atoms, 4×4×4 k-mesh, spin-polarised, light settings): 10 s on 4 vCPUs (AMD EPYC).", "r²SCAN single point with exchange couplings (16 atoms, 7×7×7 k-mesh, spin-polarised): 5.5 min on 8 vCPUs (Intel Xeon).", "UppASD, classical Heisenberg Monte Carlo temperature scan with the model's ground state and spin waves (2 spins and 436 couplings per cell, supercells of some thousands of spins): 3.9 min on 2 vCPUs (Intel Xeon).", "Together these used 52 vCPU-minutes."]}}